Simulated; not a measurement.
{"formula": "BaPuF5", "space_group": "P4/mmm", "property": "magnetic ground state among collinear orders", "method": {"name": "r²SCAN+U (U = 1 eV on Pu)", "program": "dft", "known_error": "Our tests don't give its error for the magnetic order of a compound of Np or Pu, and it can choose the wrong order, or give one to a crystal that really has none."}, "notes": ["The moments are spins alone, and a site's is that within a sphere whose radius is about 0.4 of its atom's shortest bond.", "The values with spin–orbit coupling rest on a further run, with no atom moved and the spins started along c. All the others leave it out. A small change in an actinide's spin doesn't show that the coupling matters little.", "The moments on plutonium are the spins alone, without the orbital moment, which opposes the spin and is usually as large or larger. The real moments on plutonium, and their order, may be quite different, or they may vanish. With five 5f electrons plutonium's real moment is about 1 μB at most, and with six it is zero, so a larger spin here doesn't mean a larger real moment.", "With spin–orbit coupling a gap in r²SCAN+U is usually too narrow, so it needn't be nearer the real one than the gap without."], "caution": "Some of these results are doubtful; see the notes after them.", "structure": {"cell": {"a": 4.015, "c": 6.576}, "sites": [["Ba", "1a", 0, 0, 0], ["Pu", "1d", 0.5, 0.5, 0.5], ["F", "1c", 0.5, 0.5, 0], ["F", "4i", 0, 0.5, 0.3029]], "relaxed_in": "r²SCAN+U (U = 1 eV on Pu)", "starting_structure": "a calculated one from the Alexandria database"}, "values": {"magnetic_order": "antiferromagnetic", "kind_of_order_is_decided_in_this_method": true, "net_moment_μB_per_formula_unit": 0.0, "site_moments_μB": {"Pu": [4.46, -4.46]}, "with_spin_orbit": {"sizes_of_spin_moments_μB": {"Pu": 4.32}}, "without_it_on_the_same_k_points": {"sizes_of_spin_moments_μB": {"Pu": 4.46}}, "list_of_orders": [{"order": "the ground state's order (spins opposed in all of the Pu–Pu pairs at 4.02 Å and none at 6.57 Å)", "energy_meV_per_magnetic_atom": -2.7}, {"order": "spins opposed in all of the Pu–Pu pairs at 4.02 Å and all at 6.57 Å", "energy_meV_per_magnetic_atom": -2.4}, {"order": "spins opposed in half of the Pu–Pu pairs at 4.02 Å and none at 6.57 Å", "energy_meV_per_magnetic_atom": -1.6}, {"order": "spins opposed in half of the Pu–Pu pairs at 4.02 Å and all at 6.57 Å", "energy_meV_per_magnetic_atom": -1.6}, {"order": "parallel spins", "energy_meV_per_magnetic_atom": 0}]}, "ground_state": {"method": "r²SCAN+U", "program": "dft", "energy_above_hull_meV_per_atom": 3}, "notes_on_the_results": {"notes": ["By their coarse meshes of k-points, the list's energies can be several meV off.", "Spins are opposed in all of the Pu–Pu pairs at 4.01 Å and in none at 5.68 Å. The spins form alternating (110) layers, 2.8 Å apart.", "This is the lowest state found from eight collinear starts. The list's distances and energies, per Pu, are from rougher runs with fewer k-points, on the structure relaxed from parallel spins. With the two compared states relaxed and with the full k-points, this state lies 2.5 meV per Pu below parallel spins. The list leaves out further states, from +0.1 up.", "An order of the f orbitals strains the crystal by up to 0.8% and shifts atoms by up to 0.06 Å, which is averaged out in the structure that is given. Before that averaging, Pu has 8 F (2 at 2.36, 4 at 2.39 and 2 at 2.42 Å).", "The electrons with a U may settle in several states, and this is the lowest that a search found in this cell. The orbitals with a U have less symmetry than the starting structure, and the atoms were free to follow. A run that starts from free atoms' orbitals, with high parallel spins, ends instead in a metal. That lies 61 meV per atom above the lowest state that a search of the orbitals finds, with both on a starting guess that a learned potential had relaxed and DFT hadn't."]}}